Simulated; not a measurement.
{"formula": "SiSb", "space_group": "C2/m", "property": "dielectric response", "method": {"name": "r²SCAN perturbation theory for the field, and r²SCAN+rVV10 finite displacements for the vibrations, at 0 K", "program": "dft", "known_error": "In our tests against measurements, in r²SCAN, electronic permittivities of main-group and closed-shell compounds were typically 4% too high (65 crystals), and static ones under 20 were 4% off (85, mostly measured at room temperature)."}, "notes": ["In our tests on crystals that have gaps under 1.5 eV and no Pb or Bi, the electronic permittivity was up to 40% off.", "The indices and the reflectance, at normal incidence, hold well below the gap and above the vibrations, and the polarisability is by Clausius and Mossotti's relation. A single permittivity is a mean over directions, and the single index and the reflectance follow from the mean electronic permittivity. The principal indices are listed lowest first, and the birefringence is their spread.", "Tensors have x along a and y in the plane of a and b, and a Born tensor is that of the atom at its site's listed position, with a row for each direction of the field. An element's sites are numbered in the structure's order.", "The listed frequencies are harmonic, at Γ and transverse, with each degenerate set given once. Stability away from Γ wasn't calculated.", "The values leave out spin–orbit coupling.", "The remaining notes are on the crystal's structure and ground state.", "Without spin–orbit coupling, a narrow gap in r²SCAN+rVV10 of a compound of Sb, Te, Hg or Tl can be too wide as well as too narrow."], "caution": "Some of these results are doubtful; see the notes after them.", "values": {"static_permittivity": 12.8, "electronic_permittivity": 12.5, "ionic_permittivity": 0.28, "refractive_index": 3.54, "principal_refractive_indices": [3.364, 3.561, 3.688], "birefringence": 0.323, "reflectance_below_the_gap": 0.313, "electronic_polarisability_Å3_per_formula_unit": 10.6, "static_permittivity_tensor": [[11.8, 0, 0.5], [0, 13.8, 0], [0.5, 0, 12.9]], "electronic_permittivity_tensor": [[11.5, 0, 0.5], [0, 13.6, 0], [0.5, 0, 12.5]], "born_charges_e": [{"site": "Si1", "mean": 0.38, "tensor": [[0, 0, 0.59], [0, 0.5, 0], [0.64, 0, 0.64]]}, {"site": "Si2", "mean": 0.35, "tensor": [[0.15, 0, 0.51], [0, 0.68, 0], [0.23, 0, 0.21]]}, {"site": "Si3", "mean": 0.38, "tensor": [[-0.27, 0, 0.02], [0, 0.77, 0], [0.2, 0, 0.64]]}, {"site": "Sb1", "mean": -0.55, "tensor": [[0.04, 0, -0.23], [0, -0.96, 0], [0, 0, -0.72]]}, {"site": "Sb2", "mean": -0.07, "tensor": [[0.38, 0, -0.62], [0, -0.51, 0], [-0.58, 0, -0.08]]}, {"site": "Sb3", "mean": -0.49, "tensor": [[-0.3, 0, -0.27], [0, -0.48, 0], [-0.5, 0, -0.69]]}], "infrared_active_frequencies_cm-1": [48, 66, 82, 114, 117, 136, 230, 272, 301, 312, 320, 338, 345, 368, 476], "permittivity_that_each_adds": [0.05, 0.0, 0.01, 0.02, 0.02, 0.0, 0.08, 0.01, 0.0, 0.04, 0.01, 0.01, 0.0, 0.01, 0.0], "other_optical_frequencies_cm-1": [48, 52, 67, 71, 75, 82, 94, 121, 139, 249, 306, 319, 324, 347, 352, 367, 459, 486], "highest_polar_longitudinal_frequency_cm-1": 476}, "structure": {"cell": {"a": 16.973, "b": 4.007, "c": 10.246, "beta": 105.28}, "sites": [["Si", "4i", 0.0622, 0, 0.0832], ["Si", "4i", 0.2675, 0, 0.7067], ["Si", "4i", 0.3685, 0, 0.5909], ["Sb", "4i", 0.0334, 0, 0.3224], ["Sb", "4i", 0.3335, 0, 0.3285], ["Sb", "4i", 0.3489, 0, 0.9593]], "relaxed_in": "r²SCAN+rVV10", "starting_structure": "a guess, made by putting other elements into a known structure and scaling its cell"}, "ground_state": {"method": "r²SCAN+rVV10", "program": "dft", "energy_above_hull_meV_per_atom": 105, "magnetic_order": "none"}, "notes_on_the_results": {"notes": ["Light that passes straight through the layers has indices of 3.558 and 3.688, which differ by 0.129. The least direct gap is only 0.96 eV in r²SCAN+rVV10, whose gaps are usually too narrow, so the electronic permittivity and the figures that grow with it may be too large. In our tests r²SCAN's ε∞ was 7% above measurement in GaAs, but 29% in Cu₂O, whose band edge has d states.", "For a field straight across the layers the static permittivity is 11.6. Of the 0.28 that the ions add to the mean permittivity, 0.08 comes from the vibration at 230 cm⁻¹ (kinetic energy 82% Si and 18% Sb), 0.05 from that at 48 cm⁻¹ (83% Sb and 17% Si) and 0.04 from that at 312 cm⁻¹ (83% Si and 17% Sb). The polar vibrations' mean frequency, weighted by what each adds and taken over inverse squares, is 96 cm⁻¹.", "The lowest optical vibration's kinetic energy is 81% Sb and 19% Si, and the highest one's 98% Si.", "The structure's symmetry forbids piezoelectricity."]}, "run_times": {"this_property": ["r²SCAN+rVV10 finite-difference Γ-point phonons with their ground state (12 atoms, 81 k-points): 3.4 min on 16 vCPUs (Intel Xeon).", "r²SCAN DFPT permittivity and Born charges with their ground state (12 atoms, 81 k-points, 375-point k-mesh for the density and further k-points of its own for the field's response): 96 s on 16 vCPUs (AMD EPYC).", "Together these used 80 vCPU-minutes."]}}